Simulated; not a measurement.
{"material": "La2Ni2In", "space_group": "Pbam (55)", "method": "Plane-wave PAW DFT in our DFT code, on a perfect, fully ordered crystal, which may really be disordered, or stable only at another pressure or temperature. The main method, r²SCAN, relaxed it at 0 K within its space group, and searched its primitive cell for a lower electronic or magnetic state. Its Fermi surface is in r²SCAN, PBEsol, LAK (the meta-GGA of Lebeda, Aschebrock and Kümmel), HSE06 and r²SCAN with spin–orbit coupling, all from that structure and any moments, with no further search. Spin–orbit coupling is left out unless it's named. The interpolated bands were cut into sheets at a row of energies, for a thermal mean at 295 K, and Chambers's formula was summed over the electrons' semiclassical orbits on them, without magnetic breakdown. Except in any section on phonons, the scattering isn't calculated. Every state is assumed to have either the same mean free path λ or the same relaxation time, whose size then cancels from the weak-field Hall coefficient. In r²SCAN, PBEsol, LAK, HSE06 and r²SCAN with spin–orbit coupling the sheets are the program's coarser ones, since the run with the usual ones failed. The Hall tensors for assumed scattering in r²SCAN, PBEsol, LAK, HSE06 and r²SCAN with spin–orbit coupling, at 295 K, and any bands' parts of them, come instead from further runs, in which our own code summed the weak-field limit of Chambers's formula over the sheets' triangles, with no orbits. Those sheets were cut at the usual accuracy, though in PBEsol, HSE06 and r²SCAN with spin–orbit coupling without the program's optional refinement.", "definitions": "The Hall tensor R is that of E = (R B) × J, and is negative for electrons. Its mean is a third of its trace. The Hall density is 1/|eR|, from that mean, and counts the carriers only for a single round pocket. ρλ is the resistivity times an equal path, and its mean is that of the mean conductivity. The Hall mobility is the size of the mean R over the mean resistivity, so in an anisotropic metal it mixes directions. It's left out where the anisotropy is extreme, or puts it above the mobility for every choice of axes. The ballistic conductance is per area of the named plane. x lies along a, y in the plane of a and b, and z at right angles to both.", "tests": "Our tests, as shares of a Hall tensor's largest component (or of 0.5e-10 m³/C, if that is more), for assumed scattering: in the main method, finer meshes and sheets moved about 4,000 metals' tensors at 0 K by a median 0.3%, about one in 100 by over 10%, and the worst by 56%. Our own sum over the triangles stands in for the orbits where the usual sheets failed, where ρλ differs over tenfold between directions, or where the tensors at 0 and 295 K lie very far apart. In PBEsol, VASP with BoltzTraP2 repeated 131 cells of up to 8 atoms within a median 2.5% for equal paths and 5% for equal times, though a tenth were over about 20% off, and the worst 73%. The finer settings moved the mean transverse magnetoresistance at 100 T nm by a median 0.3% of itself and up to 20%, where it's over 0.001%. HSE06's k-mesh is twice as coarse as the others', and neither it nor the phonons' meshes were tested.", "lab_check": "Our Hall coefficients missed their lab check, which was fixed beforehand for equal paths. In 15 nonmagnetic compounds at room temperature, two of them silicides and none an aluminide, the main method's differed from the measured ones by a median 59%, with one sign wrong, and 5 of 14 elements' signs were wrong too. For equal times the compounds' differed by 57%, with no sign wrong. With the phonons' own scattering they differed by 39%, with no sign wrong, in the 14 that gave a value. Most of the measurements are of films or were read off figures, and three doubtful ones were left out. Other studies of three of our worst misses, which we looked for only afterwards, differ from those used by up to tenfold and lie nearer to ours, so these figures may overstate our errors up to twofold.", "doubts": ["Some of these results are doubtful; see the notes after them."], "with_the_phonons'_scattering": "Its phonons weren't calculated, so its stability is unchecked too.", "Hall_coefficient_at_295_K_for_assumed_scattering_1e-10_m3_C": {"r²SCAN": {"equal_mean_free_paths": {"field along a": 1.36, "field along b": -1.27, "field along c": -10.7, "mean": -3.55}, "equal_relaxation_times": {"field along a": 0.429, "field along b": -1.8, "field along c": -12.8, "mean": -4.74}}, "PBEsol": {"equal_mean_free_paths": {"field along a": 0.634, "field along b": -0.885, "field along c": -10.7, "mean": -3.64}, "equal_relaxation_times": {"field along a": 0.704, "field along b": -1.49, "field along c": -12.8, "mean": -4.52}}, "LAK": {"equal_mean_free_paths": {"field along a": 1.11, "field along b": -1.25, "field along c": -9.7, "mean": -3.28}, "equal_relaxation_times": {"field along a": -0.049, "field along b": -2.06, "field along c": -12.1, "mean": -4.73}}, "HSE06": {"equal_mean_free_paths": {"field along a": 2.49, "field along b": -0.373, "field along c": -5.43, "mean": -1.1}, "equal_relaxation_times": {"field along a": 0.812, "field along b": -1.92, "field along c": -7.16, "mean": -2.75}}, "r²SCAN with spin–orbit coupling": {"equal_mean_free_paths": {"field along a": 1.37, "field along b": -1.39, "field along c": -11.0, "mean": -3.66}, "equal_relaxation_times": {"field along a": 0.603, "field along b": -2.02, "field along c": -12.6, "mean": -4.67}}}, "its_mean_for_equal_paths": {"sign": "All 5 methods with a value have it negative, though they share that assumption.", "range_across_methods_1e-10_m3_C": 2.56, "as_percent_of_their_mean_size": 84.0}, "from_that_mean": {"r²SCAN": {"sign": "as of electrons", "Hall_density_1e22_per_cm3": 1.76, "Hall_density_per_atom": 0.402, "Hall_mobility_for_each_nm_of_path_cm2_V_s": 1.65}, "PBEsol": {"sign": "as of electrons", "Hall_density_1e22_per_cm3": 1.71, "Hall_density_per_atom": 0.393, "Hall_mobility_for_each_nm_of_path_cm2_V_s": 1.73}, "LAK": {"sign": "as of electrons", "Hall_density_1e22_per_cm3": 1.9, "Hall_density_per_atom": 0.435, "Hall_mobility_for_each_nm_of_path_cm2_V_s": 1.5}, "HSE06": {"sign": "as of electrons", "Hall_density_1e22_per_cm3": 5.66, "Hall_density_per_atom": 1.3, "Hall_mobility_for_each_nm_of_path_cm2_V_s": 0.481}, "r²SCAN with spin–orbit coupling": {"sign": "as of electrons", "Hall_density_1e22_per_cm3": 1.7, "Hall_density_per_atom": 0.39, "Hall_mobility_for_each_nm_of_path_cm2_V_s": 1.66}}, "by_band_in_r²SCAN_for_equal_paths": {"about": "The bands near the Fermi level, upwards in energy, but for those with next to no part. Two that a screw axis sticks together on a face of the zone count as one.", "bands": [{"percent_of_the_conductivity": 0.1, "part_of_the_mean_Hall_coefficient_1e-10_m3_C": 0.101}, {"percent_of_the_conductivity": 21.6, "part_of_the_mean_Hall_coefficient_1e-10_m3_C": 1.06}, {"percent_of_the_conductivity": 23.5, "part_of_the_mean_Hall_coefficient_1e-10_m3_C": -0.556}, {"percent_of_the_conductivity": 32.5, "part_of_the_mean_Hall_coefficient_1e-10_m3_C": 0.731}, {"percent_of_the_conductivity": 21.3, "part_of_the_mean_Hall_coefficient_1e-10_m3_C": -4.18}, {"percent_of_the_conductivity": 1.0, "part_of_the_mean_Hall_coefficient_1e-10_m3_C": -0.71}]}, "magnetoresistance": {"about": "The rise of the resistivity in a field, in % and to no finer than 0.001, for equal paths. It depends only on the field times the path. A mean is over fields and currents along x, y and z. These values have no lab check.", "transverse_mean": {"r²SCAN": {"100 T nm": 4.3, "1000 T nm": 78.0}, "PBEsol": {"100 T nm": 4.2, "1000 T nm": 76.0}, "LAK": {"100 T nm": 4.3, "1000 T nm": 80.0}, "HSE06": {"100 T nm": 3.6, "1000 T nm": 72.0}, "r²SCAN with spin–orbit coupling": {"100 T nm": 5.4, "1000 T nm": 110.0}}, "longitudinal_mean": {"r²SCAN": {"100 T nm": 1.6, "1000 T nm": 25.0}, "PBEsol": {"100 T nm": 1.6, "1000 T nm": 26.0}, "LAK": {"100 T nm": 1.6, "1000 T nm": 25.0}, "HSE06": {"100 T nm": 1.2, "1000 T nm": 21.0}, "r²SCAN with spin–orbit coupling": {"100 T nm": 1.4, "1000 T nm": 17.0}}, "in_r²SCAN_at_100_T_nm": {"field along x": {"current along x": 2.4, "current along y": 7.3, "current along z": 1.6}, "field along y": {"current along x": 4.9, "current along y": 2.0, "current along z": 0.96}, "field along z": {"current along x": 4.8, "current along y": 6.3, "current along z": 0.47}}}, "Fermi_surface": {"r²SCAN": {"rho_lambda_1e-16_ohm_m2": {"along a": 32.3, "along b": 24.1, "along c": 14.9, "mean": 21.5}, "mean_speed_1e5_m_s": 3.58, "ballistic_conductance_1e15_S_m2": {"(001)": 0.428, "(100)": 0.26, "(010)": 0.308, "(110)": 0.277, "(101)": 0.401, "(011)": 0.427, "(111)": 0.401}}, "PBEsol": {"rho_lambda_1e-16_ohm_m2": {"along a": 31.9, "along b": 23.2, "along c": 14.6, "mean": 21.0}, "mean_speed_1e5_m_s": 3.37, "ballistic_conductance_1e15_S_m2": {"(001)": 0.438, "(100)": 0.265, "(010)": 0.318, "(110)": 0.284, "(101)": 0.41, "(011)": 0.437, "(111)": 0.41}}, "LAK": {"rho_lambda_1e-16_ohm_m2": {"along a": 33.1, "along b": 25.2, "along c": 14.9, "mean": 21.9}, "mean_speed_1e5_m_s": 3.55, "ballistic_conductance_1e15_S_m2": {"(001)": 0.427, "(100)": 0.253, "(010)": 0.3, "(110)": 0.271, "(101)": 0.4, "(011)": 0.426, "(111)": 0.399}}, "HSE06": {"rho_lambda_1e-16_ohm_m2": {"along a": 34.5, "along b": 28.0, "along c": 15.1, "mean": 22.9}, "mean_speed_1e5_m_s": 4.35, "ballistic_conductance_1e15_S_m2": {"(001)": 0.419, "(100)": 0.248, "(010)": 0.272, "(110)": 0.261, "(101)": 0.39, "(011)": 0.416, "(111)": 0.388}}, "r²SCAN with spin–orbit coupling": {"rho_lambda_1e-16_ohm_m2": {"along a": 34.2, "along b": 25.5, "along c": 14.8, "mean": 22.1}, "mean_speed_1e5_m_s": 3.48, "ballistic_conductance_1e15_S_m2": {"(001)": 0.426, "(100)": 0.248, "(010)": 0.293, "(110)": 0.265, "(101)": 0.398, "(011)": 0.424, "(111)": 0.397}}}, "at_0_K": {"Hall_coefficient_1e-10_m3_C": {"r²SCAN": {"equal_mean_free_paths": {"field along a": 1.82, "field along b": -1.14, "field along c": -13.9, "mean": -4.39}, "equal_relaxation_times": {"field along a": 0.473, "field along b": -1.75, "field along c": -14.9, "mean": -5.38}}}, "largest_change_of_a_component_with_finer_meshes_and_sheets_in_r²SCAN": {"equal_mean_free_paths": {"1e-10_m3_C": 0.1, "percent_of_the_largest_component": 0.7}, "equal_relaxation_times": {"1e-10_m3_C": 0.043, "percent_of_the_largest_component": 0.3}}}, "copper_calculated_likewise": {"Hall_coefficient_at_295_K_1e-10_m3_C": {"with_the_phonons'_scattering": {"r²SCAN": -0.399, "PBEsol": -0.389, "RPBE": -0.477}, "equal_mean_free_paths": {"r²SCAN": -0.357, "PBEsol": -0.358, "LAK": -0.35, "HSE06": -0.375}, "equal_relaxation_times": {"r²SCAN": -0.452, "PBEsol": -0.453, "LAK": -0.444, "HSE06": -0.472}}, "transverse_magnetoresistance_at_100_T_nm_percent": {"r²SCAN": 0.027, "PBEsol": 0.027, "LAK": 0.027, "HSE06": 0.028}}, "structure_in_r²SCAN": {"conventional_cell": {"lengths_A": [7.6113, 15.4126, 3.9023], "angles_deg": [90.0, 90.0, 90.0]}, "primitive_vectors_A": [[7.6113, 0.0, 0.0], [0.0, 15.4126, 0.0], [0.0, 0.0, 3.9023]], "fractional_sites": [["La", 0.1099, 0.2163, 0.0], ["La", 0.8901, 0.7837, 0.0], ["La", 0.3901, 0.7163, 0.0], ["La", 0.6099, 0.2837, 0.0], ["La", 0.2448, 0.964, 0.0], ["La", 0.7552, 0.036, 0.0], ["La", 0.2552, 0.464, 0.0], ["La", 0.7448, 0.536, 0.0], ["Ni", 0.0552, 0.0744, 0.5], ["Ni", 0.9448, 0.9256, 0.5], ["Ni", 0.4448, 0.5744, 0.5], ["Ni", 0.5552, 0.4256, 0.5], ["Ni", 0.1909, 0.8186, 0.5], ["Ni", 0.8091, 0.1814, 0.5], ["Ni", 0.3091, 0.3186, 0.5], ["Ni", 0.6909, 0.6814, 0.5], ["In", 0.074, 0.6284, 0.5], ["In", 0.926, 0.3716, 0.5], ["In", 0.426, 0.1284, 0.5], ["In", 0.574, 0.8716, 0.5]]}, "notes_on_the_results": {"doubts": ["In HSE06 the program warned of a possible lower state, with a gap or unpaired spins, though true metals can get that warning too. None was searched for.", "In r²SCAN its ρλ differs 2.2-fold between directions, so a polycrystal's Hall coefficient can lie far from this mean."]}, "run_times": ["r²SCAN relaxation of the crystal, with a search for lower electronic states, in our DFT code (20 atoms): 427 s on 32 vCPUs (AMD EPYC).", "r²SCAN Fermi sheets at 295 K, with their orbits in a magnetic field, in our DFT code, in which at least one calculation stopped for want of memory: 1,144 s on 16 vCPUs (Intel Xeon).", "r²SCAN Fermi sheets at 295 K, with their orbits in a magnetic field, in our DFT code (20 atoms): 328 s on 16 vCPUs (Intel Xeon).", "r²SCAN Fermi sheets at 0 K, with their orbits in a magnetic field, in our DFT code, 2 runs (20 atoms): 120 to 859 s each on 16 vCPUs (AMD EPYC, Intel Xeon).", "PBEsol Fermi sheets at 295 K, with their orbits in a magnetic field, in our DFT code, in which at least one calculation stopped for want of memory: 430 s on 16 vCPUs (AMD EPYC).", "PBEsol Fermi sheets at 295 K, with their orbits in a magnetic field, in our DFT code (20 atoms): 467 s on 16 vCPUs (Intel Xeon).", "LAK Fermi sheets at 295 K, with their orbits in a magnetic field, in our DFT code, in which at least one calculation stopped for want of memory: 581 s on 16 vCPUs (Intel Xeon).", "LAK Fermi sheets at 295 K, with their orbits in a magnetic field, in our DFT code (20 atoms): 277 s on 16 vCPUs (AMD EPYC).", "HSE06 Fermi sheets at 295 K, with their orbits in a magnetic field, in our DFT code, in which at least one calculation stopped for want of memory: 1,837 s on 16 vCPUs (Intel Xeon).", "HSE06 Fermi sheets at 295 K, with their orbits in a magnetic field, in our DFT code (20 atoms): 217 s on 16 vCPUs (Intel Xeon).", "r²SCAN with spin–orbit coupling Fermi sheets at 295 K, with their orbits in a magnetic field, in our DFT code, in which at least one calculation stopped for want of memory: 2,066 s on 16 vCPUs (Intel Xeon).", "r²SCAN with spin–orbit coupling Fermi sheets at 295 K, with their orbits in a magnetic field, in our DFT code (20 atoms): 358 s on 16 vCPUs (AMD EPYC).", "r²SCAN Fermi sheets at 295 K, for the sum over their triangles, in our DFT code (20 atoms): 3,401 s on 16 vCPUs (Intel Xeon).", "PBEsol Fermi sheets at 295 K, for the sum over their triangles, in our DFT code (20 atoms): 261 s on 16 vCPUs (AMD EPYC).", "LAK Fermi sheets at 295 K, for the sum over their triangles, in our DFT code, 2 runs (20 atoms): 267 to 4,526 s each on 16 vCPUs (AMD EPYC, Intel Xeon).", "HSE06 Fermi sheets at 295 K, for the sum over their triangles, in our DFT code (20 atoms): 317 s on 16 vCPUs (AMD EPYC).", "r²SCAN with spin–orbit coupling Fermi sheets at 295 K, for the sum over their triangles, in our DFT code, in which at least one calculation stopped for want of memory: 491 s on 16 vCPUs (AMD EPYC).", "r²SCAN with spin–orbit coupling Fermi sheets at 295 K, for the sum over their triangles, in our DFT code (20 atoms): 310 s on 32 vCPUs (AMD EPYC)."]}